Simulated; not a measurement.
{"formula": "LaFe2B6", "space_group": "Immm", "property": "orbital make-up of the electronic states", "method": {"name": "r²SCAN, with Löwdin's projections of the states", "program": "our DFT code", "known_error": "In our tests on 61 crystals, our DFT code and VASP agreed within 0.05 eV on a centre and 1 point on a share nine times in ten, but another choice of orbitals often changes a share by 10 to 60% of itself, and typically moves a centre by 0.1 eV, or by 0.3 for an early metal's d and 0.7 for a metal's p."}, "notes": ["Our DFT code projects the states on free atoms' orbitals, made orthogonal by Löwdin's method, and our own script averages over energy, so counts and shares are approximate.", "A shell's centre is the mean energy of the middle 80% of its filled states, over all its element's atoms, and its marks are the means around their 10% and 90% points. Its count includes its share of the bonds, so a formally empty shell has one too.", "Energies are from the Fermi level, and states are counted down to −12 eV, or −17 for La 5d and B 2p. A shell may have gaps between its marks, so its centre is a mean and needn't be a level. Weight in a distant band can pull a mark far out, and the centre too.", "Densities of states are of both spins, and are converged to about 5%, except beside narrow peaks and in dips. Those at the Fermi level are averaged over about 0.1 eV, so beside a steep edge they take in its tail.", "The rest of the states lies in shells that aren't named, such as most elements' outer s, or in no orbital, as between the atoms. Most metals' empty p shells aren't projected on, so their neighbours' counts and shares take in part of that weight.", "The d shell of La is wide enough to take in part of the neighbours' states, so its weight in the filled states and at the Fermi level can be too high.", "The f shell of La is empty in the free atom, so its count is mixed in from other states, and its weight in the filled states and at the Fermi level depends much on the projection.", "The remaining notes are on the crystal's structure and ground state.", "r²SCAN puts the magnetic metals Cr, Fe and Co too low in energy beside many of their compounds, so one that has been made can seem unstable, most of all where that element is among its competing phases.", "r²SCAN can give a metal moments that are too large, or that the real one lacks, and can choose the wrong order."], "caution": "The crystal's structure or ground state is in some doubt; see the notes after the results.", "values": {"filled_shells": {"La 5d": {"electrons_per_atom": 2.1, "centre_eV": -4.34, "lower_mark_eV": -10.9, "upper_mark_eV": -0.8}, "La 4f": {"electrons_per_atom": 0.3, "centre_eV": -2.09, "lower_mark_eV": -6.6, "upper_mark_eV": -0.2}, "Fe 3d": {"electrons_per_atom": 6.7, "centre_eV": -2.98, "lower_mark_eV": -5.9, "upper_mark_eV": -0.8}, "B 2p": {"electrons_per_atom": 2.5, "centre_eV": -5.09, "lower_mark_eV": -10.3, "upper_mark_eV": -1.6}}, "states_at_the_fermi_level_per_eV_per_atom": 0.29, "mean_states_per_eV_per_atom_in_ranges_from_the_fermi_level": {"−1.5 to 0 eV": 0.36, "−0.3 to 0 eV": 0.37, "0 to 0.3 eV": 0.22, "0 to 1.5 eV": 0.41}, "shares_at_the_fermi_level_percent": {"Fe 3d": 58, "B 2p": 27, "La 5d": 7, "La 4f": 4, "the rest": 5}, "states_at_the_fermi_level_per_eV_per_atom_of_its_element": {"La 5d": 0.17, "La 4f": 0.094, "Fe 3d": 0.75, "B 2p": 0.12}}, "structure": {"cell": {"a": 3.129, "b": 6.533, "c": 8.307}, "sites": [["La", "2a", 0, 0, 0], ["Fe", "4j", 0.5, 0, 0.3424], ["B", "4h", 0, 0.1384, 0.5], ["B", "8l", 0, 0.2335, 0.3037]], "relaxed_in": "r²SCAN", "starting_structure": "a calculated one from the Alexandria database"}, "ground_state": {"method": "r²SCAN", "program": "our DFT code", "energy_above_hull_meV_per_atom": 97, "magnetic_order": "antiferromagnetic"}, "notes_on_the_results": {"notes": ["Within 1.5 eV of the Fermi level the density of states, per eV and atom and averaged over about 0.1 eV, is highest (0.58) at +0.95 eV. Within 1.5 eV of the Fermi level it is lowest (0.21) at +0.10 eV.", "The remaining notes are on the crystal's structure and ground state.", "In its magnetic order, a distortion shifts atoms by up to 0.02 Å, which is averaged out in the structure that is given."]}, "run_times": {"this_property": ["Our DFT code, r²SCAN single point with density of states (18 atoms, 576 k-points, 3,388-point k-mesh for the density of states, spin-polarised): 72 s on 16 vCPUs (AMD EPYC)."]}}